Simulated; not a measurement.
{"formula": "MgS", "space_group": "R3m", "property": "spin–orbit splittings at the band edges", "method": {"name": "r²SCAN with spin–orbit coupling", "program": "dft", "known_error": "In our tests on 11 semiconductors with no atom heavier than tellurium, r²SCAN's split-off energies were typically 5% under the measured ones (in Carrier and Wei, arXiv:cond-mat/0403409), while its gaps are usually too narrow, and its spin splittings have had only one test against measurement (Sakano et al., arXiv:1205.3005)."}, "notes": ["The bands, and so the gap, were made self-consistent with spin–orbit coupling, with no atom moved.", "The remaining notes are on the crystal's structure and ground state.", "The gap in r²SCAN is typically 20 to 30% too narrow, by our tests."], "caution": "Some of these results are doubtful; see the notes after them.", "structure": {"cell": {"a": 4.015, "c": 39.012}, "sites": [["Mg", "3a", 0, 0, 0], ["Mg", "3a", 0, 0, 0.1662], ["Mg", "3a", 0, 0, 0.4164], ["Mg", "3a", 0, 0, 0.5831], ["S", "3a", 0, 0, 0.1033], ["S", "3a", 0, 0, 0.3536], ["S", "3a", 0, 0, 0.5201], ["S", "3a", 0, 0, 0.937]], "relaxed_in": "r²SCAN", "starting_structure": "a calculated one from the Alexandria database"}, "values": {"r²SCAN_gap_without_the_coupling_eV": 4.14, "r²SCAN_gap_with_the_coupling_eV": 4.13, "valence_top_at": "Γ", "conduction_bottom_at": "Γ", "valence_spin_splitting_meV": 0, "valence_spin_splitting_coefficient_α_eV_Å": "under 0.05", "conduction_spin_splitting_meV": 0, "conduction_spin_splitting_coefficient_α_eV_Å": "under 0.05"}, "ground_state": {"method": "r²SCAN", "program": "dft", "energy_above_hull_meV_per_atom": 27, "magnetic_order": "none"}, "notes_on_the_results": {"notes": ["Without the coupling, the valence edge at Γ has three levels within 50 meV. With it, the second pair of levels there lies 39 meV lower than the first, and the third 109 meV lower. The closest fit to one threefold level has a split-off energy of 82 meV. That doesn't count as a value, since without the coupling another level lies only 188 meV beyond them, and may be among those pairs.", "Without the coupling, the conduction edge isn't a threefold level that lies clear of the other bands, so it gets no split-off energy.", "Spins at the valence edge: the band's two branches lie within 1 meV of each other. Near Γ they have no splitting that is linear in k, or one with a coefficient under 0.05 eV Å. The fit gives about 0.022, which is too small to be resolved here.", "Spins at the conduction edge: the band's two branches lie within 1 meV of each other. Near Γ they have no splitting that is linear in k, or one with a coefficient under 0.05 eV Å.", "The remaining notes are on the crystal's structure and ground state.", "The crystal lies 27 meV per atom above another structure of this formula, a measured one (COD 9008672) in space group Fm-3m."]}, "run_times": {"this_property": ["r²SCAN+SOC single point with band energies (8 atoms, 64 k-points, with a search for the band edges over many further k-points): 13 s on 16 vCPUs (AMD EPYC)."]}}